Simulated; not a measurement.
{"formula": "TiCoIrZn", "space_group": "F-43m", "property": "Mössbauer parameters", "of": {"nucleus": "193Ir"}, "method": {"name": "r²SCAN", "program": "dft", "known_error": "These runs use the DFT code's usual PAW data, as the ground state did."}, "notes": ["The hyperfine field rests on the calculated magnetic order, leaves out its orbital and dipolar parts, which can be as large, and isn't given as a value. It has hardly been tested at this nucleus, and may be several times off.", "Spin–orbit coupling is left out, which can move the gradients at and beside Ir. In our tests it moved some heavy elements' by next to nothing, and Bi's in Bi₂Se₃ by over half.", "The gradients are those of the magnetic state, whose order, uneven filling of the orbitals or slight distortion can give a site a gradient or an asymmetry that the structure's symmetry forbids.", "The remaining notes are on the crystal's structure and ground state.", "r²SCAN can give a metal moments that are too large, or that the real one lacks, and can choose the wrong order."], "caution": "The crystal's structure or ground state is in some doubt; see the notes after the results.", "values": {"sites": {"Ir": {"isomer_shift_mm_per_s": 0.93, "quadrupole_splitting_mm_per_s": -0.27, "Vzz_1e21_V_per_m2": -1.75, "asymmetry": 0, "Vzz_axis": "along ⟨100⟩", "contact_hyperfine_field_T": null}}}, "structure": {"cell": {"a": 5.968}, "sites": [["Ti", "4a", 0, 0, 0], ["Co", "4c", 0.25, 0.25, 0.25], ["Ir", "4d", 0.75, 0.75, 0.75], ["Zn", "4b", 0.5, 0.5, 0.5]], "relaxed_in": "r²SCAN", "starting_structure": "a calculated one from the Open Quantum Materials Database"}, "ground_state": {"method": "r²SCAN", "program": "dft", "energy_above_hull_meV_per_atom": 0, "magnetic_order": "antiferromagnetic"}, "notes_on_the_results": {"notes": ["The parameters are for atoms at rest. Velocities are for the γ ray of 73 keV. The splitting has the sign of eQVzz, for the ground level's tabulated quadrupole moment Q of +751 mb (Stone, IAEA, INDC(NDS)-0833, 2021).", "At Ir the calculation gives a contact hyperfine field of zero.", "By Löwdin's projections in the DFT code, Ir's d orbitals hold 8.22 electrons, and dxy + dx²−y² − (dxz + dyz)/2 − dz² is 0.00, with z along the axis of Vzz. These counts move charge from anions to cations, so they compare only between sites with like neighbours, and to about 0.03 electron. A positive imbalance makes Vzz more positive, but uneven p orbitals, which aren't counted, often outweigh it.", "The isomer shift is against Ir metal, from the density at the nucleus by a straight line that is fitted to the measured shifts of 7 sites. So few sites make the known error itself unsure, and five of them are complex ions, which we calculated in salts of our own choice.", "The structure's symmetry would allow no gradient at Ir, but the magnetic order, or a distortion too slight to be shown, breaks that symmetry.", "The remaining notes are on the crystal's structure and ground state.", "In its magnetic order, a distortion strains the crystal by up to 0.7%, which is averaged out in the structure that is given."]}, "run_times": {"this_property": ["r²SCAN single point with electric field gradients (16 atoms, 864 k-points, spin-polarised): 3.2 min on 16 vCPUs (Intel Xeon).", "r²SCAN single point with electric field gradients on a coarser k-mesh as a check (16 atoms, 432 k-points, spin-polarised): 6.3 min on 4 vCPUs (Intel Xeon).", "r²SCAN single point (16 atoms, 1,024 k-points, spin-polarised): 3.3 min on 16 vCPUs (AMD EPYC).", "Together these used 2.2 vCPU-hours."]}}